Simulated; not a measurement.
{"title": "HI turning OH into H₂O, on hydroxylated tetragonal SrTiO₃(001), SrO-ended, with 3.3 OH that bridge two Sr and 3.3 lattice OH per nm², with its I going to Ti", "sort": "an anion's removal by an acid", "process": "chemical etching, by neutral molecules or atoms in a vacuum, with no ions, light or solvent", "equation": "*Ti + *OH + HI(g) → *Ti–I + H₂O(g)", "notation": "A star marks an atom that is bound to the rest of the solid, a dot a dangling bond, and (g) one molecule or atom in the gas.", "surface": "hydroxylated tetragonal SrTiO₃(001), SrO-ended, with 3.3 OH that bridge two Sr and 3.3 lattice OH per nm².", "molecules": ["HI, hydrogen iodide"], "series": [{"series": "A molecule parts over two of the surface's atoms (the proton's relay: none; the surface: hydroxylated tetragonal SrTiO₃(001), SrO-ended, with 3.3 OH that bridge two Sr and 3.3 lattice OH per nm²; the atoms to which its halves are drawn: Ti and OH)", "what_changes": "the etchant", "here": "HI"}, {"series": "A molecule parts over two of the surface's atoms (the etchant: HI; the proton's relay: none; the atoms to which its halves are drawn: a cation and OH)", "what_changes": "the surface and its site", "here": "hydroxylated tetragonal SrTiO₃(001), SrO-ended, with 3.3 OH that bridge two Sr and 3.3 lattice OH per nm²; Ti and OH"}], "method": {"slab": "The slab was cut from the bulk crystal, with 5 planes, of which the lowest 2 are held. Water was split on it, at places that were sought with the learned potential PET-MAD and ranked in r²SCAN+rVV10. Its back has the same ending, which is held too. For this record DFT relaxed all but the 52 held atoms of the slab's 120 (Sr₂₄Ti₁₆H₁₆O₆₄), in a periodic cell of 11.00 by 11.00 Å at 90° (1.21 nm²) that is 27.5 Å high.", "dft": "Plane-wave PAW DFT, with a cutoff of 540 eV (around which the plane waves fade out), a 2×2 mesh of k-points shifted from Γ by 0.5 and 0.5 of a step, Gaussian smearing of 0.01 eV and a dipole correction. Each gas is one molecule in a box, at the same cutoff. Structures were converged on r²SCAN+rVV10's own forces, to 0.03 eV/Å unless a doubt says otherwise, by our optimiser, in which a learned potential only chooses the next point. Each energy is then a single point with a search for lower electronic states, magnetic ones included. The values in HSE06-D3(BJ), rev-vdW-DF2, RPBE and ωB97M-V are such single points on r²SCAN+rVV10's structures, and not those methods' own minima or saddles. RPBE has no dispersion term, so can put a state that dispersion binds, as it does a large adsorbed molecule, far too high.", "search": "Paths were searched with the potential PET-MAD (PET-MAD-S 1.6, learned from r²SCAN without spin), with D3(BJ) added. From 2 choices of reacting atoms it relaxed 128 poses with the bonds half made, tried to climb from 6 of them to saddles, and drove the bonds from 16 other starts, and found 8 paths, repeats included. The choices were of these sorts: over two atoms that aren't bonded; over two bonded atoms. One of the lowest paths was then tried in DFT. A lower path, or another reaction altogether, may exist. Any barrier between the gas and the path's start wasn't searched for in DFT. Beside those counts, a second search from 25 new starts, with another learned potential, offered DFT no further path. The lowest product was also sought by a second search, from new starts."}, "known_errors": ["This sort of step hasn't been checked against measurements. Where 17 saddles from the same search were set against experiments, mostly for small molecules on silicon and metals, r²SCAN+rVV10's energy from the gas was off by 0.38 eV on average (70% of their mean size), and too low in 16.", "In a random 44 steps with a whole barrier, a harder search from another seed moved that by a mean 0.04 eV (3%), and lowered no highest saddle by over 0.05 eV, but in two it found only a barrier 0.3 or 0.5 eV (5 or 48%) higher. Of eight with a partial or stray path, it lowered one by 1.05 eV (75% of those barriers' mean). Of 11 with no barrier, it gave a saddle in one. ", "Energies are electronic ones, extrapolated to no smearing, with no zero-point, thermal or entropy terms and no spin–orbit coupling. They hold for this slab and coverage, and the slab's size wasn't varied for this case."], "doubts": ["Some of these results are doubtful; see the notes after them."], "reacting_bonds": {"mechanism_searched": "The molecule's I goes to Ti. Its H goes to OH, which leaves as H₂O.", "site_and_mechanism": "over two atoms that aren't bonded", "bonds_to_form": ["Ti73–I121", "O116–H122"], "bonds_to_break": ["I121–H122"], "bonds_free_to_break_or_stay": ["O116–Sr100", "O116–Sr104"]}, "outcome": "No saddle was found, and the barrier is unknown. A rough scan of the bonds' lengths rose 1.91 eV above both the path's start and the products apart.", "values": [{"quantity": "barrier", "definition": "No saddle was found, in r²SCAN+rVV10. The other methods didn't test that.", "eV": null}, {"quantity": "reaction energy", "definition": "The energy of the products apart less that of the reactants apart. It's negative where the step releases energy. The surface after was relaxed from this path's end, and may not be in its lowest form.", "eV": null, "withheld_because": ["The surface after the step isn't the equation's product, since Ti73–I121 parted again as it relaxed."]}], "states": {"about": "All of these are r²SCAN+rVV10's, unless a key names another method. An atom's number is its place in the cell, and a bonded neighbour is any atom within about 1.3 times the sum of the covalent radii, which at a saddle can be a mere contact. Energies count from the surface before the step, with any arriving gas far away. Stiff vibrations are the harmonic ones above 1300 cm⁻¹, of the atoms around the reacting bonds alone. A slab's gap and edges are those of the whole thin slab at its k-points, surface states and underside included, so they aren't the material's own. Those points omit Γ, so they can overstate even the slab's gap, and serve only to compare states. Where a molecule has no bound empty level, its LUMO is a state of its box. The dipole is the whole cell's, and is positive where its positive end is on top.", "in_order": [{"state": "the surface before the step", "is": "a minimum", "lengths_Å": {"O116–Sr100": 2.54, "O116–Sr104": 2.54}, "stiff_vibrations_per_cm": [2795, 3871], "bonded_neighbours_Å": {"Ti73": "O71 1.92, O59 1.93, O89 1.94, O84 1.94, O81 1.95, O106 2.09", "Sr100": "8 O at 2.54 to 2.93", "Sr104": "8 O at 2.54 to 2.93", "O116": "H120 0.96, Sr100 2.54, Sr104 2.54"}, "bader_charges_e": {"Ti73": 2.34, "Sr100": 1.63, "Sr104": 1.63, "O116": -1.33}, "gap_eV": {"r²SCAN+rVV10": 2.67, "HSE06-D3(BJ)": 3.81}, "band_edges_from_the_vacuum_eV": {"r²SCAN+rVV10": {"highest_filled": -4.85, "lowest_empty": -2.18}, "HSE06-D3(BJ)": {"highest_filled": -5.55, "lowest_empty": -1.74}}, "dipole_e_Å": 0.0}, {"state": "the arriving gas", "is": "a molecule of HI", "lengths_Å": {"I121–H122": 1.61}, "stiff_vibrations_per_cm": [2322], "bonded_neighbours_Å": {"I121": "H122 1.61", "H122": "I121 1.61"}, "bader_charges_e": {"I121": 0.06, "H122": -0.06}, "homo_lumo_gap_eV": {"r²SCAN+rVV10": 5.62, "HSE06-D3(BJ)": 6.19}}, {"state": "the path's start", "is": "a minimum", "energy_eV": -2.05, "lengths_Å": {"Ti73–I121": 5.2, "O116–H122": 0.98, "I121–H122": 2.53, "O116–Sr100": 4.6, "O116–Sr104": 2.56}, "stiff_vibrations_per_cm": [1626, 3435, 3478, 3859], "bonded_neighbours_Å": {"Ti73": "O59 1.90, O81 1.92, O89 1.92, O71 1.92, O84 1.97, O106 2.16", "Sr100": "O96 2.50, O107 2.53, O89 2.60, O80 2.64, O81 2.66, O70 2.76, O95 2.81, I121 3.33", "Sr104": "9 O at 2.52 to 2.85", "O116": "H120 0.96, H122 0.98, Sr104 2.56", "I121": "Sr100 3.33", "H122": "O116 0.98"}, "bader_charges_e": {"Ti73": 2.33, "Sr100": 1.6, "Sr104": 1.63, "O116": -1.23, "I121": -0.75, "H122": 0.59, "sum over the atoms from the gas": -0.16}, "gap_eV": {"r²SCAN+rVV10": 2.67, "HSE06-D3(BJ)": 3.81}, "dipole_e_Å": -0.57, "other_bonds_since_the_reactants": "Sr100–I121 formed"}, {"state": "the path's end", "is": "no minimum, but the point to which the atoms were dragged", "energy_eV": 0.59, "lengths_Å": {"Ti73–I121": 3.34, "O116–H122": 0.96, "I121–H122": 4.94, "O116–Sr100": 5.33, "O116–Sr104": 2.72}, "other_bonds_since_the_reactants": "Sr97–O116, Sr100–I121, Sr101–I121 and Sr104–O106 formed, and O59–Ti73, O84–Sr98 and Sr101–O106 parted"}, {"state": "the surface after the step", "is": "a minimum", "lengths_Å": {"Ti73–I121": 5.01}, "stiff_vibrations_per_cm": [3431], "bonded_neighbours_Å": {"Ti73": "O59 1.91, O71 1.92, O89 1.92, O81 1.94, O84 1.95, O106 2.14", "Sr100": "O96 2.52, O107 2.52, O89 2.56, O80 2.64, O81 2.72, O70 2.84, O95 2.85, I121 3.43", "Sr104": "O108 2.52, O93 2.52, O89 2.55, O78 2.64, O84 2.73, O72 2.84, O95 2.85, I121 3.41", "I121": "Sr104 3.41, Sr100 3.43"}, "bader_charges_e": {"Ti73": 2.33, "Sr100": 1.61, "Sr104": 1.61, "I121": -0.78}, "gap_eV": {"r²SCAN+rVV10": 2.65, "HSE06-D3(BJ)": 3.54}, "band_edges_from_the_vacuum_eV": {"r²SCAN+rVV10": {"highest_filled": -5.84, "lowest_empty": -3.2}, "HSE06-D3(BJ)": {"highest_filled": -6.31, "lowest_empty": -2.77}}, "dipole_e_Å": -0.68, "other_bonds_since_the_reactants": "Sr100–I121 and Sr104–I121 formed"}, {"state": "the leaving gas", "is": "a molecule of H₂O", "lengths_Å": {"O116–H122": 0.96}, "stiff_vibrations_per_cm": [1642, 3812, 3913], "bonded_neighbours_Å": {"O116": "H120 0.96, H122 0.96", "H122": "O116 0.96"}, "bader_charges_e": {"O116": -1.14, "H122": 0.57}, "homo_lumo_gap_eV": {"r²SCAN+rVV10": 7.22, "HSE06-D3(BJ)": 7.97}}]}, "structures": {"about": "Positions in Å of the reacting groups and the atoms that hold them, with the vacuum along +z. The minima and saddles are r²SCAN+rVV10's. The slab is periodic in its plane, so two bonded atoms may be printed a cell apart.", "the path's start": "O59 2.63 8.42 12.44; O71 4.09 6.89 14.19; Ti73 2.76 8.27 14.33; O81 4.13 9.59 14.53; O84 1.36 6.88 14.39; O89 1.42 9.62 14.57; Sr100 2.74 11.12 16.22; Sr104 -0.03 8.27 16.22; O106 2.76 7.92 16.46; O116 0.04 8.43 18.78; H120 -0.67 8.69 19.37; I121 3.17 9.85 19.26; H122 0.85 8.85 19.13", "the surface after the step": "O59 2.60 8.41 12.44; O71 4.11 6.90 14.17; Ti73 2.76 8.25 14.34; O81 4.12 9.63 14.44; O84 1.38 6.88 14.44; O89 1.41 9.59 14.64; Sr100 2.71 11.09 16.25; Sr104 -0.09 8.30 16.25; O106 3.05 7.96 16.43; I121 1.50 9.48 19.03"}, "notes_on_the_results": {"doubts": ["This slab is the plain cut of the crystal's low-temperature form, and leaves out any reconstruction of the real face. Its octahedra have turned to tilt mainly about an axis in the plane, unlike the bare slab's. Its indices are the cubic cell's.", "The path's start is a minimum at -2.05 eV in r²SCAN+rVV10, in which I121–H122 parted already. No saddle was located for that, and the path covers only the way on from there.", "One of the potential's lowest adsorbed complexes reacted as DFT relaxed it, by this step or another, so there may be a way with no barrier."]}, "run_times": ["search for the step's paths with the learned potential PET-MAD and D3(BJ) (122 atoms): 5,737 s on 16 vCPUs (AMD EPYC).", "starts for a second search with the learned potential PET-MAD and D3(BJ) (122 atoms): 529 s on 8 vCPUs (AMD EPYC).", "searches for saddles and their ends with a learned potential, and not DFT (122 atoms): 312 s on one shared H100.", "r²SCAN+rVV10 relaxation, with the learned potential PET-MAD choosing the steps, 3 runs (119 to 122 atoms): 119 to 605 s each on 16 vCPUs (Intel Xeon).", "r²SCAN+rVV10 single point, with a search for lower electronic states, 5 runs (119 to 122 atoms): 234 to 620 s each on 16 vCPUs (AMD EPYC, Intel Xeon).", "r²SCAN+rVV10 relaxation of a molecule in the DFT code, with the learned potential PET-MAD choosing the steps, 2 runs (2 to 3 atoms): 10 to 12 s each on 8 vCPUs (AMD EPYC).", "r²SCAN+rVV10 single point of a molecule in the DFT code, with a search for lower electronic states, 2 runs (2 to 3 atoms): 15 to 35 s each on 8 vCPUs (AMD EPYC, Intel Xeon).", "r²SCAN+rVV10 search for saddles and their ends in the DFT code, with the learned potential PET-MAD choosing the steps (122 atoms): 1,242 s on 16 vCPUs (AMD EPYC).", "search for the lowest product with the learned potential PET-MAD and D3(BJ) (122 atoms): 500 s on 16 vCPUs (AMD EPYC).", "first guesses at the step's saddles with the learned potential PET-MAD and D3(BJ) (122 atoms): 477 s on 16 vCPUs (Intel Xeon).", "relaxations with a learned potential, and not DFT (119 atoms): 47 s on one shared H100.", "relaxations with the learned potential PET-MAD and D3(BJ) (119 atoms): 151 s on 8 vCPUs (AMD EPYC).", "rev-vdW-DF2 single point of a molecule in the DFT code, with a search for lower electronic states, 2 runs (2 to 3 atoms): 9 to 14 s each on 8 vCPUs (AMD EPYC).", "RPBE single point of a molecule in the DFT code, with a search for lower electronic states, 2 runs (2 to 3 atoms): 9 to 12 s each on 8 vCPUs (AMD EPYC, Intel Xeon).", "HSE06-D3(BJ) single point of a molecule in the DFT code, with a search for lower electronic states, 2 runs (2 to 3 atoms): 8 to 14 s each on 8 vCPUs (AMD EPYC).", "ωB97M-V single point of a molecule in the DFT code, with a search for lower electronic states, 2 runs (2 to 3 atoms): 30 to 48 s each on 8 vCPUs (AMD EPYC).", "rev-vdW-DF2 single point, with a search for lower electronic states (120 atoms): 197 s on 16 vCPUs (Intel Xeon).", "RPBE single point, with a search for lower electronic states (120 atoms): 315 s on 16 vCPUs (Intel Xeon).", "HSE06-D3(BJ) single point, with a search for lower electronic states (120 atoms): 4,086 s on 16 vCPUs (Intel Xeon).", "a run of the DFT code that needed more memory, 2 runs (119 to 120 atoms): 2,756 to 3,010 s each on 16 vCPUs (AMD EPYC, Intel Xeon).", "ωB97M-V single point, with a search for lower electronic states (120 atoms): 3,235 s on 32 vCPUs (AMD EPYC).", "rev-vdW-DF2 single points on 2 structures in the DFT code, with a search for lower electronic states (122 atoms): 225 s on 16 vCPUs (AMD EPYC).", "RPBE single points on 2 structures in the DFT code, with a search for lower electronic states (122 atoms): 484 s on 16 vCPUs (Intel Xeon).", "HSE06-D3(BJ) single points on 2 structures in the DFT code, with a search for lower electronic states (122 atoms): 4,201 s on 16 vCPUs (Intel Xeon).", "ωB97M-V single points on 2 structures in the DFT code, with a search for lower electronic states (122 atoms): 4,546 s on 32 vCPUs (AMD EPYC).", "r²SCAN+rVV10 force constants by finite differences in the DFT code, 3 runs (119 to 122 atoms): 962 to 2,154 s each on 16 vCPUs (AMD EPYC, Intel Xeon).", "r²SCAN+rVV10 force constants by finite differences in the DFT code, 2 runs (2 to 3 atoms): 31 to 73 s each on 8 vCPUs (AMD EPYC, Intel Xeon)."]}